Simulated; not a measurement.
{"formula": "YFeTeO6", "space_group": "P-31c", "property": "electronic permittivity and Born charges", "method": {"name": "HSE06 perturbation theory, with the ions held, on the structure from r²SCAN+U (U = 2.5 eV on Fe), in its magnetic order and averaged over that order's domains", "program": "dft", "known_error": "In our tests of HSE06 on 15 magnetic insulators, beside four in which it gave no value or didn't finish, the electronic permittivity was typically 6% from the measured one, and no crystal's mean error was much over 10%, except in two compounds of Eu, whose values were 20 and 51% too high."}, "notes": ["The indices and the reflectance, at normal incidence, hold well below the gap and above the vibrations, and the polarisability is by Clausius and Mossotti's relation. A single permittivity is a mean over directions, and the single index and the reflectance follow from the mean electronic permittivity. The principal indices are listed lowest first, and the birefringence is their spread.", "Tensors have x along a and y in the plane of a and b, and a Born tensor is that of the atom at its site's listed position, with a row for each direction of the field.", "The structure's stability wasn't tested in HSE06.", "The values leave out spin–orbit coupling.", "The remaining notes are on the crystal's structure and ground state.", "In our tests on oxides, the gap in r²SCAN with a U missed measured ones by 0.5 eV on average, and was about as often too wide as too narrow.", "r²SCAN+U can choose the wrong magnetic order, or give one to a crystal that really has none."], "structure": {"cell": {"a": 5.164, "c": 9.707}, "sites": [["Y", "2b", 0, 0, 0], ["Fe", "2c", "1/3", "2/3", 0.25], ["Te", "2d", "2/3", "1/3", 0.25], ["O", "12i", 0.0146, 0.3679, 0.6393]], "relaxed_in": "r²SCAN+U (U = 2.5 eV on Fe)", "starting_structure": "a guess, made by putting other elements into another crystal's structure, and relaxing or resizing it with learned potentials"}, "values": {"electronic_permittivity": 3.85, "refractive_index": 1.96, "principal_refractive_indices": [1.852, 2.016, 2.016], "birefringence": 0.164, "reflectance_below_the_gap": 0.106, "electronic_polarisability_Å3_per_formula_unit": 13.0, "electronic_permittivity_tensor": [[4.06, 0, 0], [0, 4.06, 0], [0, 0, 3.43]], "born_charges_e": [{"site": "Y", "mean": 4.26, "tensor": [[3.99, -0.1, 0], [0.1, 3.99, 0], [0, 0, 4.79]]}, {"site": "Fe", "mean": 3.49, "tensor": [[4.04, 0, 0], [0, 4.04, 0], [0, 0, 2.4]]}, {"site": "Te", "mean": 5.11, "tensor": [[5.71, 0, 0], [0, 5.71, 0], [0, 0, 3.93]]}, {"site": "O", "mean": -2.14, "tensor": [[-2.38, -0.25, 0.32], [-0.18, -2.2, -0.61], [0.35, -0.7, -1.85]]}]}, "ground_state": {"method": "r²SCAN+U", "program": "dft", "energy_above_hull_meV_per_atom": 0, "magnetic_order": "antiferromagnetic"}, "run_times": {"this_property": ["HSE06 single point (36 atoms, 12 k-points, spin-polarised): 90 s on 16 vCPUs (AMD EPYC).", "HSE06 DFPT permittivity and Born charges with their ground state (36 atoms, 12 k-points, further k-points of its own for the field's response, spin-polarised): 11 min on 32 vCPUs (AMD EPYC).", "Together these used 6.1 vCPU-hours."]}}